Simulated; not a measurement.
{"formula": "Bi2SiO5", "space_group": "Cmc2_1", "property": "surface energy and band edges", "of": {"face": "(1 0 0)", "termination": "half a plane of O, with Bi at 1.31 Å beneath it as cut"}, "method": {"name": "r²SCAN on a slab, with HSE06 for the band edges that are marked so", "program": "dft", "known_error": "In our tests on ten faces, ionisation energies were on average 0.4 eV off in HSE06 and 0.8 in r²SCAN, and up to 1.1 and 1.7 too low (MgO), and seven faces' affinities 0.3 and 0.4 eV off on average, and up to 0.9 and 1.2; the surface energy is untested."}, "notes": ["The band edges are the crystal's own, and leave out the face's states in the gap.", "The cut leaves half of one plane on each side, and a face that ends in a whole plane can have very different values.", "The cut breaks 27.3 Bi–O (2.16 to 2.24 Å) bonds per nm², for the two new faces together.", "The slab is bare and stoichiometric. A learned potential (PET-OMat) chose its cut and starting positions, from which r²SCAN relaxed it, with its middle held. A reconstruction may have been missed.", "The remaining notes are on the crystal's structure and ground state.", "With spin–orbit coupling a gap in r²SCAN is usually too narrow, so it needn't be nearer the real one than the gap without."], "caution": "Some of these results are doubtful; see the notes after them.", "values": {"surface_energy_J_per_m2": 0.92, "ionisation_energy_eV": 3.97, "electron_affinity_eV": 0.66, "ionisation_energy_hse06_eV": 4.37, "electron_affinity_hse06_eV": 0.35, "gap_at_face_eV": 2.24, "empty_surface_states_below_conduction_bottom_eV": 1.07, "tensile_surface_stress_averaged_over_directions_N_per_m": 0.2, "outer_atoms_move_out_from_slab_middle_A": {"O": -0.46}}, "structure": {"cell": {"a": 15.232, "b": 5.491, "c": 5.341}, "sites": [["Bi", "8b", 0.1654, 0.2186, 0], ["Si", "4a", 0, 0.3224, 0.4383], ["O", "4a", 0, 0.4777, 0.7037], ["O", "8b", 0.0909, 0.1742, 0.418], ["O", "8b", 0.2512, 0.4865, 0.2249]], "relaxed_in": "r²SCAN", "starting_structure": "a calculated one from the Materials Project", "slab": {"atoms": 48, "thickness_A": 22.8, "surface_cell": {"a": 5.34, "b": 5.49, "gamma": 90.0}}}, "ground_state": {"method": "r²SCAN", "program": "dft", "energy_above_hull_meV_per_atom": 11, "magnetic_order": "none"}, "notes_on_the_results": {"notes": ["Relaxing moves Bi atoms by up to 2.3 Å, so the values are of a face that has rearranged, and may no longer end as it was cut.", "The values leave out spin–orbit coupling, which takes the crystal's gap from 3.31 to 2.96 eV, and can move both band edges.", "The remaining notes are on the crystal's structure and ground state.", "Without spin–orbit coupling, a wide gap in r²SCAN of an oxide of Bi is typically within about 10% of the measured edge of absorption."]}, "run_times": {"this_property": ["The learned potential PET-OMat, first guess at the structure, which DFT may not use (16 atoms): 12 s on 4 vCPUs (AMD EPYC).", "The learned potential PET-OMat, screening and relaxations of candidate slabs, 3 runs (at most 128 atoms): from 1.7 min (1 face) to 8.9 min (14 faces) on 16 vCPUs, summing to 13 min.", "r²SCAN relaxation in a fixed cell, 6 runs (cell with vacuum): from 50 s (32 atoms, 9 k-points, 8 steps) to 7.9 min (80 atoms, 6 k-points, 13 steps) on 16 vCPUs, summing to 17 min.", "r²SCAN single point, 5 runs (cell with vacuum): from 15 s (48 atoms, 6 k-points) to 69 s (80 atoms, 8 k-points) on 16 vCPUs (AMD EPYC), summing to 2.5 min.", "r²SCAN single point, 7 runs: from 6 s (16 atoms, 4×4×4 k-mesh) to 51 s (32 atoms, 12 k-points, cell with vacuum) on 4 vCPUs (AMD EPYC), summing to 2.4 min.", "r²SCAN single point with band energies, 3 runs (cell with vacuum): from 85 s (48 atoms, 12 k-points, bands at 22 k-points) to 4.1 min (80 atoms, 8 k-points, bands at 18 k-points) on 16 vCPUs (AMD EPYC), summing to 7.1 min.", "r²SCAN single point with band energies, 2 runs (16 atoms, bands at 1 k-point): 7 s (24 k-points) and 9 s (36 k-points) on 4 vCPUs (AMD EPYC).", "HSE06 single point, 4 runs: from 29 s (16 atoms, 24 k-points) to 23 min (48 atoms, 6 k-points, cell with vacuum) on 16 vCPUs, summing to 30 min.", "Together these used 19 vCPU-hours.", "These runs were for 3 cuts of its faces together."]}}